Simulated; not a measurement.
{"formula": "Li4HfGeO6", "space_group": "C2", "property": "spin–orbit splittings at the band edges", "method": {"name": "r²SCAN with spin–orbit coupling", "program": "dft", "known_error": "In our tests on 11 semiconductors with no atom heavier than tellurium, r²SCAN's split-off energies were typically 5% under the measured ones (in Carrier and Wei, arXiv:cond-mat/0403409), while its gaps are usually too narrow, and its spin splittings have had only one test against measurement (Sakano et al., arXiv:1205.3005)."}, "notes": ["The bands, and so the gap, were made self-consistent with spin–orbit coupling, with no atom moved.", "Coordinates of k are in the reciprocal axes of the conventional cell.", "The remaining notes are on the crystal's structure and ground state.", "The gap in r²SCAN is typically 20 to 30% too narrow, by our tests."], "structure": {"cell": {"a": 5.144, "b": 8.989, "c": 5.107, "beta": 108.67}, "sites": [["Li", "2a", 0, 0, 0], ["Li", "2a", 0, 0.3021, 0], ["Li", "2a", 0, 0.6227, 0], ["Li", "2b", 0, 0.4723, 0.5], ["Hf", "2b", 0, 0.8068, 0.5], ["Ge", "2b", 0, 0.1398, 0.5], ["O", "4c", 0.2171, 0.9837, 0.7301], ["O", "4c", 0.233, 0.1446, 0.2741], ["O", "4c", 0.2332, 0.2866, 0.7282]], "relaxed_in": "r²SCAN", "starting_structure": "a calculated one from the Open Quantum Materials Database"}, "values": {"r²SCAN_gap_without_the_coupling_eV": 4.77, "r²SCAN_gap_with_the_coupling_eV": 4.76, "valence_top_at": "zone-boundary point k = (0, 1, 0)", "conduction_bottom_at": "Γ", "valence_spin_splitting_meV": 0, "valence_spin_splitting_coefficient_α_eV_Å": "under 0.05", "conduction_spin_splitting_meV": 0, "conduction_spin_splitting_coefficient_α_eV_Å": "under 0.05"}, "ground_state": {"method": "r²SCAN", "program": "dft", "energy_above_hull_meV_per_atom": 47, "magnetic_order": "none"}, "notes_on_the_results": {"notes": ["Without the coupling, neither edge is a threefold level that lies clear of the other bands, so no split-off energy is given.", "Spins at the valence edge: the band's two branches lie within 1 meV of each other. Near the zone-boundary point k = (0, 1, 0) they have no splitting that is linear in k, or one with a coefficient under 0.05 eV Å. The fit gives about 0.042, which is too small to be resolved here.", "Spins at the conduction edge: the band's two branches lie within 1 meV of each other. Near Γ they have no splitting that is linear in k, or one with a coefficient under 0.05 eV Å. The fit gives about 0.047, which is too small to be resolved here."]}, "run_times": {"this_property": ["r²SCAN+SOC single point with band energies (12 atoms, 100 k-points, with a search for the band edges over many further k-points): 21 s on 16 vCPUs (Intel Xeon)."]}}